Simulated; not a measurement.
{"formula": "C15H9Br3N2O4S", "space_group": "P-1", "property": "orbital make-up of the electronic states", "method": {"name": "r²SCAN+rVV10, with Löwdin's projections of the states", "program": "our DFT code", "known_error": "In our tests on 61 crystals, our DFT code and VASP agreed within 0.05 eV on a centre and 1 point on a share nine times in ten, but another choice of orbitals often changes a share by 10 to 60% of itself, and typically moves a centre by 0.1 eV, or by 0.3 for an early metal's d and 0.7 for a metal's p."}, "notes": ["Our DFT code projects the states on free atoms' orbitals, made orthogonal by Löwdin's method, and our own script averages over energy, so counts and shares are approximate.", "A shell's centre is the mean energy of the middle 80% of its filled states, over all its element's atoms, and its marks are the means around their 10% and 90% points. Its count includes its share of the bonds, so a formally empty shell has one too.", "Energies are from the valence-band top, and states are counted down to −12 eV. A shell may have gaps between its marks, so its centre is a mean and needn't be a level. Weight in a distant band can pull a mark far out, and the centre too.", "The shares of the highest filled and the lowest empty state are means over any states that are degenerate with them. Those within 0.3 eV can differ, since a flatter band nearby can outweigh that state.", "The rest of the states lies in shells that aren't named, such as most elements' outer s, or in no orbital, as between the atoms.", "These states are calculated without spin–orbit coupling, which would split Br 4p.", "The remaining notes are on the crystal's structure and ground state.", "In a crystal of molecules, the gap in r²SCAN+rVV10 was typically 35 to 45% narrower than by G₀W₀ in our tests."], "caution": "Some of these results are doubtful; see the notes after them.", "structure": {"cell": {"a": 7.205, "b": 8.701, "c": 12.908, "alpha": 82.31, "beta": 85.84, "gamma": 89.89}, "sites": [["C", "2i", 0.0166, 0.2267, 0.3934], ["C", "2i", 0.0353, 0.7271, 0.4241], ["C", "2i", 0.0726, 0.6345, 0.7747], ["C", "2i", 0.0889, 0.7125, 0.5261], ["C", "2i", 0.1211, 0.659, 0.8787], ["C", "2i", 0.1222, 0.1877, 0.5994], ["C", "2i", 0.1771, 0.1446, 0.4219], ["C", "2i", 0.1955, 0.5403, 0.9434], ["C", "2i", 0.23, 0.122, 0.5238], ["C", "2i", 0.2734, 0.5643, 0.0414], ["C", "2i", 0.3049, 0.7147, 0.0654], ["C", "2i", 0.325, 0.4387, 0.1124], ["C", "2i", 0.3769, 0.7401, 0.1582], ["C", "2i", 0.3982, 0.4637, 0.2053], ["C", "2i", 0.4213, 0.6134, 0.2292], ["H", "2i", -0.0253, 0.837, 0.9432], ["H", "2i", 0.0342, 0.8657, 0.7418], ["H", "2i", 0.118, 0.678, 0.3636], ["H", "2i", 0.1499, 0.402, 0.8491], ["H", "2i", 0.3107, 0.3217, 0.0936], ["H", "2i", 0.3519, 0.0548, 0.5438], ["H", "2i", 0.4022, 0.8579, 0.1721], ["H", "2i", 0.4396, 0.3651, 0.2588], ["H", "2i", 0.4793, 0.6318, 0.3018], ["O", "2i", 0.067, 0.5028, 0.7476], ["O", "2i", 0.205, 0.3969, 0.9189], ["O", "2i", 0.2089, 0.0063, 0.0145], ["O", "2i", 0.435, 0.886, 0.8962], ["N", "2i", 0.0373, 0.7659, 0.7091], ["N", "2i", 0.1006, 0.8104, 0.9083], ["S", "2i", 0.2726, 0.8725, 0.9684], ["Br", "2i", 0.1845, 0.1451, 0.7401], ["Br", "2i", 0.3257, 0.6248, 0.5484], ["Br", "2i", 0.3281, 0.0587, 0.3186]], "relaxed_in": "r²SCAN+rVV10", "starting_structure": "a measured one from the Crystallography Open Database"}, "values": {"filled_shells": {"C 2p": {"electrons_per_atom": 2.7, "centre_eV": -5.21, "lower_mark_eV": -10.0, "upper_mark_eV": -1.0}, "H 1s": {"electrons_per_atom": 0.6, "centre_eV": -6.55, "lower_mark_eV": -10.3, "upper_mark_eV": -3.5}, "O 2p": {"electrons_per_atom": 4.7, "centre_eV": -3.93, "lower_mark_eV": -7.8, "upper_mark_eV": -1.3}, "N 2p": {"electrons_per_atom": 3.9, "centre_eV": -5.75, "lower_mark_eV": -10.3, "upper_mark_eV": -1.1}, "S 3p": {"electrons_per_atom": 1.6, "centre_eV": -7.69, "lower_mark_eV": -11.0, "upper_mark_eV": -4.4}, "Br 4p": {"electrons_per_atom": 5.0, "centre_eV": -2.61, "lower_mark_eV": -5.8, "upper_mark_eV": -1.1}}, "shares_within_0.3_eV_of_the_valence_band_top_percent": {"C 2p": 61, "O 2p": 14, "N 2p": 14, "Br 4p": 7, "H 1s": 1, "the rest": 3}, "shares_within_0.3_eV_of_the_conduction_band_bottom_percent": {"C 2p": 76, "O 2p": 13, "N 2p": 4, "S 3p": 1, "Br 4p": 1, "H 1s": 1, "the rest": 4}, "shares_of_the_highest_filled_state_percent": {"C 2p": 61, "O 2p": 13, "N 2p": 13, "Br 4p": 9, "H 1s": 1, "the rest": 2}, "shares_of_the_lowest_empty_state_percent": {"C 2p": 76, "O 2p": 14, "N 2p": 5, "S 3p": 1, "Br 4p": 1, "the rest": 4}}, "ground_state": {"method": "r²SCAN+rVV10", "program": "our DFT code", "energy_above_hull_meV_per_atom": 306, "magnetic_order": "none"}, "notes_on_the_results": {"notes": ["What a shell has below the lowest energy that is counted, as in the 2s bands of N, O and F, is left out, so its count can be short. That limit may run through a band here, so the marks and centres of C 2p, H 1s, N 2p and S 3p may depend on it.", "The remaining notes are on the crystal's structure and ground state.", "Its volume ends 6% smaller than in the measured structure from which it began. The calculation leaves out thermal and zero-point expansion."]}, "run_times": {"this_property": ["Our DFT code, r²SCAN+rVV10 single point with density of states (68 atoms, 36 k-points, 280-point k-mesh for the density of states): 6.6 min on 16 vCPUs (Intel Xeon)."]}}